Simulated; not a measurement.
{"material": "amorphous Zr₅₁Cu₄₉", "family": "amorphous metals", "design": {"base": "Zr", "second": "Cu", "second_percent": 49, "third": null, "third_percent": 0, "fourth": null, "fourth_percent": 0}, "nominal_atomic_percent": {"Cu": 49.0, "Zr": 51.0}, "method": "One cell of this glass, which learned potentials quenched from the melt and DFT then relaxed. One cell's values scatter about the glass's. So fast a quench leaves more disorder than a real glass has, and the composition may really crystallise or unmix. VASP then calculated the cells in r²SCAN at one k-point, without spin. A cell counts as relaxed if no force is over 0.15 eV/Å. For the moduli, our DFT code relaxed the atoms of this cell further, to a tolerance of 0.01 eV/Å, in r²SCAN at one k-point, at VASP's volume and with spin treated as in VASP. No atom moved by more than 0.05 Å. Our DFT code then relaxed the atoms again under each of six strains, at ±1%. A cell gives no moduli if an atom then moves by over 0.15 Å. One k-point is coarse for a metal, so a finer mesh could move the moduli either way. The moduli are Voigt's averages, an upper bound. Neighbours are counted within the mean of their solid-angle shells, and their means are over the atoms. The mean bond length averages each kind of bond's median. The formation energy is from the elements' crystals and molecules, whose runs had their own cutoff and k-meshes, with no correction.", "check_against_measurements": {"summary": "Against measurements on amorphous metals, this method's mean error, and its root-mean-square error in a change, were: density 3% high and 9% (31 cases); Young's modulus 9% low and 17% (58 cases, and 2 with no value). Over amorphous materials of all sorts, they were 1% high and 2% for 50 bond lengths, and 1% high and 13% for 53 coordination numbers. No formation energy or thermal conductivity was compared. Magnetisations were compared almost only for alloys rich in Fe, Co and Ni. The spins start parallel, so a dilute alloy can keep a moment here and really be no ferromagnet, as Co₄₅Y₅₅ did, with 0.12 T. Moduli for which DFT relaxed the atoms under strain, as here, weren't compared with measurements. In those that were, a learned potential proposed how the atoms shift, which relaxes them less fully, and so gives stiffer values. So this record's method is probably further below measured moduli, on average, than that comparison shows.", "properties": {"density": {"bar": "missed, with an error in a change of 9%, against a bar of 5.5% and 80% for predicting no change", "least_change_taken_as_resolved": "10%"}, "Young's modulus": {"bar": "unchecked", "least_change_taken_as_resolved": "22%"}}}, "atoms_in_the_cell": {"Cu": 48, "Zr": 50}, "density_g_per_cm3": 7.384, "youngs_modulus_gpa": 61.711, "mean_coordination": 12.163, "mean_bond_length_angstrom": 2.902, "formation_energy_ev_per_atom": -0.049, "bulk_modulus_gpa": 116.725, "shear_modulus_gpa": 21.854, "failures": [], "structure_from_the_learned_potential": {"cubic_cell_side_angstrom": 11.967, "positions_angstrom": {"Cu": [[10.784, 2.88, 0.741], [5.854, 9.31, 2.715], [10.977, 9.494, 0.097], [4.589, 1.159, 3.645], [7.07, 1.963, 3.551], [11.943, 10.19, 4.06], [0.211, 2.86, 8.729], [3.689, 5.819, 8.508], [0.84, 9.214, 1.891], [3.561, 2.079, 10.952], [10.201, 11.346, 6.527], [7.923, 8.566, 3.957], [5.363, 0.998, 8.496], [2.818, 2.778, 5.606], [11.853, 4.351, 10.89], [4.329, 5.052, 2.457], [4.517, 1.018, 6.128], [11.731, 7.502, 7.744], [4.229, 7.381, 3.227], [8.691, 4.647, 7.067], [3.266, 10.648, 6.035], [6.833, 4.651, 0.042], [11.098, 7.346, 10.286], [10.399, 8.777, 2.569], [0.736, 1.413, 6.521], [8.065, 6.792, 5.717], [0.397, 2.999, 4.668], [8.802, 0.394, 2.689], [0.96, 8.927, 9.25], [2.732, 10.459, 8.71], [6.092, 9.418, 0.166], [2.275, 3.721, 9.652], [7.037, 4.328, 2.468], [7.302, 11.647, 11.375], [11.485, 4.623, 2.51], [0.964, 6.904, 5.756], [6.337, 6.19, 4.027], [1.259, 8.4, 11.572], [9.491, 10.576, 4.215], [0.55, 2.158, 2.42], [8.755, 0.834, 5.193], [2.884, 2.798, 3.122], [6.354, 5.096, 6.505], [8.003, 4.302, 4.751], [11.18, 0.626, 4.547], [11.954, 7.12, 3.495], [6.559, 6.937, 10.62], [4.063, 10.761, 3.666]], "Zr": [[1.48, 4.48, 7.022], [2.784, 8.104, 7.369], [8.294, 0.214, 8.512], [5.836, 7.365, 7.956], [0.735, 1.792, 11.2], [10.704, 5.289, 5.284], [11.482, 11.671, 1.906], [5.252, 10.552, 7.648], [9.005, 6.26, 2.779], [5.871, 11.918, 1.616], [3.539, 9.614, 1.238], [1.963, 0.442, 4.386], [1.607, 6.271, 10.05], [11.62, 6.782, 0.941], [9.521, 2.675, 9.829], [9.809, 2.824, 3.432], [8.811, 7.15, 8.385], [10.452, 8.29, 5.405], [4.465, 3.428, 7.885], [10.846, 5.172, 8.558], [5.446, 8.592, 5.273], [2.733, 0.595, 1.362], [2.189, 8.741, 4.241], [0.693, 10.347, 6.738], [1.813, 5.146, 3.776], [4.004, 8.309, 10.415], [4.959, 2.818, 1.275], [1.838, 3.98, 0.832], [5.223, 3.551, 4.531], [11.487, 0.347, 8.816], [7.101, 2.325, 6.734], [4.367, 4.986, 10.987], [7.232, 9.563, 9.745], [9.422, 5.018, 11.721], [9.918, 0.053, 11.338], [6.581, 11.435, 4.64], [10.326, 2.515, 6.658], [7.097, 4.753, 9.242], [6.419, 2.108, 10.515], [3.945, 6.038, 5.6], [6.11, 6.926, 1.339], [8.049, 9.646, 6.749], [4.471, 11.468, 10.796], [2.575, 1.048, 8.32], [8.286, 10.018, 1.699], [1.334, 10.903, 11.044], [2.733, 6.791, 1.119], [8.825, 7.836, 11.741], [10.278, 9.634, 9.15], [8.116, 2.287, 0.962]]}}, "structure_relaxed_by_dft": {"cubic_cell_side_angstrom": 11.962, "positions_angstrom": {"Cu": [[10.766, 2.692, 0.7], [5.877, 9.323, 2.788], [10.894, 9.478, 0.05], [4.563, 1.143, 3.701], [7.056, 1.943, 3.563], [11.909, 10.196, 4.07], [0.263, 2.838, 8.671], [3.528, 5.787, 8.518], [0.827, 9.27, 1.919], [3.579, 2.292, 10.904], [10.185, 11.312, 6.476], [7.956, 8.551, 3.922], [5.511, 0.989, 8.361], [2.876, 2.798, 5.584], [11.853, 4.224, 10.84], [4.378, 4.996, 2.355], [4.445, 1.023, 6.166], [11.748, 7.494, 7.722], [4.221, 7.308, 3.291], [8.761, 4.651, 7.058], [3.301, 10.621, 6.079], [6.863, 4.736, 0.109], [11.053, 7.331, 10.251], [10.393, 8.782, 2.585], [0.855, 1.47, 6.52], [8.076, 6.83, 5.713], [0.471, 2.989, 4.575], [8.708, 0.319, 2.635], [0.92, 8.86, 9.299], [2.615, 10.454, 8.776], [6.014, 9.429, 0.181], [2.233, 3.782, 9.579], [7.051, 4.299, 2.475], [7.15, 11.804, 11.405], [11.458, 4.589, 2.395], [0.964, 6.876, 5.752], [6.35, 6.148, 4.05], [1.268, 8.448, 11.626], [9.416, 10.545, 4.177], [0.562, 2.144, 2.357], [8.774, 0.786, 5.12], [2.89, 2.79, 3.123], [6.407, 5.168, 6.5], [8.024, 4.326, 4.737], [11.221, 0.595, 4.54], [0.027, 7.165, 3.488], [6.39, 7.04, 10.706], [4.087, 10.722, 3.761]], "Zr": [[1.479, 4.443, 6.923], [2.767, 8.082, 7.412], [8.253, 0.253, 8.475], [5.689, 7.29, 8.053], [0.844, 1.767, 11.185], [10.699, 5.263, 5.201], [11.433, 11.682, 1.855], [5.168, 10.425, 7.843], [9.016, 6.253, 2.695], [5.894, 11.828, 1.759], [3.508, 9.635, 1.312], [1.974, 0.411, 4.421], [1.575, 6.252, 10.216], [11.596, 6.847, 0.94], [9.515, 2.693, 9.606], [9.792, 2.819, 3.425], [8.75, 7.149, 8.366], [10.454, 8.284, 5.436], [4.487, 3.442, 7.911], [10.913, 5.158, 8.498], [5.497, 8.52, 5.322], [2.681, 0.521, 1.447], [2.211, 8.746, 4.289], [0.693, 10.396, 6.748], [1.858, 5.186, 3.68], [3.973, 8.425, 10.398], [4.967, 2.706, 1.259], [1.868, 4.021, 0.835], [5.242, 3.548, 4.516], [11.523, 0.355, 8.815], [7.219, 2.459, 6.654], [4.376, 5.016, 10.991], [7.329, 9.637, 9.862], [9.494, 4.886, 11.689], [9.858, 0.076, 11.257], [6.466, 11.491, 4.909], [10.406, 2.457, 6.549], [7.027, 4.864, 9.286], [6.462, 2.25, 10.412], [3.912, 5.996, 5.627], [6.152, 6.984, 1.438], [8.044, 9.674, 6.759], [4.421, 11.657, 10.902], [2.63, 1.005, 8.378], [8.335, 9.931, 1.519], [1.293, 10.915, 11.059], [2.784, 6.83, 1.092], [8.759, 7.653, 11.66], [10.265, 9.619, 9.033], [8.112, 2.238, 0.943]]}}, "run_times": ["tight r²SCAN relaxation in our DFT code, 6 runs (98 to 102 atoms): 47 to 166 s each on 16 vCPUs (AMD EPYC, Intel Xeon).", "r²SCAN relaxations in our DFT code at a strain of each sign, 26 runs (98 to 102 atoms): 59 to 247 s each on 16 vCPUs (AMD EPYC, Intel Xeon)."]}